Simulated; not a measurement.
{"formula": "Ge(SO4)2", "space_group": "R3", "property": "spin–orbit splittings at the band edges", "method": {"name": "r²SCAN with spin–orbit coupling", "program": "dft", "known_error": "In our tests on 11 semiconductors with no atom heavier than tellurium, r²SCAN's split-off energies were typically 5% under the measured ones (in Carrier and Wei, arXiv:cond-mat/0403409), while its gaps are usually too narrow, and its spin splittings have had only one test against measurement (Sakano et al., arXiv:1205.3005)."}, "notes": ["The bands, and so the gap, were made self-consistent with spin–orbit coupling, with no atom moved.", "Coordinates of k are in the reciprocal axes of the conventional cell.", "The remaining notes are on the crystal's structure and ground state.", "The gap in r²SCAN is typically 20 to 30% too narrow, by our tests."], "structure": {"cell": {"a": 7.937, "c": 21.949}, "sites": [["Ge", "3a", 0, 0, 0], ["Ge", "3a", 0, 0, 0.2032], ["Ge", "3a", 0, 0, 0.4934], ["S", "9b", 0.0089, 0.2853, 0.1001], ["S", "9b", 0.0434, 0.6689, 0.2652], ["O", "9b", 0.03, 0.1953, 0.4372], ["O", "9b", 0.0438, 0.8257, 0.5406], ["O", "9b", 0.0696, 0.2168, 0.1552], ["O", "9b", 0.0796, 0.5247, 0.4298], ["O", "9b", 0.0885, 0.2293, 0.0456], ["O", "9b", 0.1736, 0.7309, 0.9149], ["O", "9b", 0.1884, 0.7701, 0.3095], ["O", "9b", 0.197, 0.7471, 0.6156]], "relaxed_in": "r²SCAN", "starting_structure": "a guess, made by putting other elements into another crystal's structure, and relaxing or resizing it with learned potentials"}, "values": {"r²SCAN_gap_without_the_coupling_eV": 3.78, "r²SCAN_gap_with_the_coupling_eV": 3.78, "valence_top_at": "near k = (0, 0, 0.5)", "conduction_bottom_at": "Γ", "valence_spin_splitting_meV": 4, "conduction_spin_splitting_meV": 0, "conduction_spin_splitting_coefficient_α_eV_Å": "under 0.05"}, "ground_state": {"method": "r²SCAN", "program": "dft", "energy_above_hull_meV_per_atom": 24, "magnetic_order": "none"}, "notes_on_the_results": {"notes": ["Without the coupling, neither edge is a threefold level that lies clear of the other bands, so no split-off energy is given.", "Spins at the valence edge: the band's two branches lie 3.6 meV apart. The edge lies 0.143 Å⁻¹ from Γ, where time reversal makes them meet, and 14 meV higher than the band there. That is more than the splitting, so the edge has been moved by something else, and no linear coefficient describes it. Close to Γ the band's branches part by 2αk, with α of 0.14 eV Å along [0 0 1] and next to nothing across it, which doesn't count as the edge's.", "Spins at the conduction edge: the band's two branches lie within 1 meV of each other. Near Γ they have no splitting that is linear in k, or one with a coefficient under 0.05 eV Å.", "The remaining notes are on the crystal's structure and ground state.", "The crystal lies 24 meV per atom above another structure of this formula, one from our own calculations in space group P-3, whose strongest bonds, judged by their lengths, form layers."]}, "run_times": {"this_property": ["r²SCAN+SOC single point with band energies (33 atoms, 3×3×3 k-mesh, with a search for the band edges over many further k-points): 77 s on 16 vCPUs (AMD EPYC)."]}}